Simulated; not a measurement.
{"formula": "ScCrNbO6", "space_group": "P-31c", "property": "electric field gradients and quadrupole couplings", "method": {"name": "r²SCAN+U (U = 1 eV on Cr)", "program": "dft", "known_error": "In our tests on 74 crystals, none a known magnet or with a U, 83 quadrupole couplings lay typically 10% from the measured ones, but small ones can be far off, and in four salts with nearly degenerate d orbitals Fe's Mössbauer splittings were mostly 1.6 to 3 times too large."}, "notes": ["The gradients are for atoms at rest. Vzz is the tensor's principal value of largest size. A coupling is the size of eQVzz/h, for the isotope's tabulated quadrupole moment Q (Stone, IAEA, INDC(NDS)-0833, 2021).", "The gradients are those of the magnetic state, whose order, uneven filling of the orbitals or slight distortion can give a site a gradient or an asymmetry that the structure's symmetry forbids. Where it makes a site's atoms differ, the largest is given. An NQR line leaves out the hyperfine field of that order, which would split it.", "The remaining notes are on the crystal's structure and ground state.", "r²SCAN+U can choose the wrong magnetic order, or give one to a crystal that really has none."], "caution": "The crystal's structure or ground state is in some doubt; see the notes after the results.", "structure": {"cell": {"a": 5.031, "c": 9.1}, "sites": [["Sc", "2b", 0, 0, 0], ["Cr", "2c", "1/3", "2/3", 0.25], ["Nb", "2d", "2/3", "1/3", 0.25], ["O", "12i", 0.0105, 0.3538, 0.1343]], "relaxed_in": "r²SCAN+U (U = 1 eV on Cr)", "starting_structure": "a calculated one from the Alexandria database"}, "values": {"sites": {"Sc": {"Vzz_1e21_V_per_m2": -0.26, "asymmetry": 0.0, "isotope": "45Sc", "quadrupole_coupling_size_MHz": 1.39, "highest_NQR_line_MHz": 0.298}, "Cr": {"Vzz_1e21_V_per_m2": 8.91, "asymmetry": 0.0, "isotope": "53Cr", "quadrupole_coupling_size_MHz": 32.3, "highest_NQR_line_MHz": 16.2}, "Nb": {"Vzz_1e21_V_per_m2": 5.71, "asymmetry": 0.0, "Vzz_axis": "along c", "isotope": "93Nb", "quadrupole_coupling_size_MHz": 44.2, "highest_NQR_line_MHz": 7.37}, "O": {"Vzz_1e21_V_per_m2": 3.89, "asymmetry": 0.33, "isotope": "17O", "quadrupole_coupling_size_MHz": 2.4, "highest_NQR_line_MHz": 0.707}}}, "ground_state": {"method": "r²SCAN+U", "program": "dft", "energy_above_hull_meV_per_atom": 104, "magnetic_order": "ferromagnetic"}, "notes_on_the_results": {"notes": ["By Löwdin's projections, Nb's d orbitals hold 3.02 electrons, and dxy + dx²−y² − (dxz + dyz)/2 − dz² is +0.06, with z along the axis of Vzz. These counts move charge from anions to cations, so they compare only between sites with like neighbours, and to about 0.03 electron. A positive imbalance makes Vzz more positive, but uneven p orbitals, which aren't counted, often outweigh it.", "The remaining notes are on the crystal's structure and ground state.", "The electrons with a U may settle in several states, and this is the lowest that a search found in this cell.", "In our tests on oxides of tetravalent or pentavalent Cr, so narrow a gap in r²SCAN with a U was typically a quarter of HSE06's. So it may be several times too narrow, though the only one that we could set against measurement was too wide."]}, "run_times": {"this_property": ["r²SCAN+U single point with electric field gradients (18 atoms, 256 k-points, spin-polarised): 15 s on 16 vCPUs (AMD EPYC).", "r²SCAN+U single point (18 atoms, 256 k-points, spin-polarised): 18 s on 16 vCPUs (AMD EPYC).", "Together these used 8.8 vCPU-minutes."]}}